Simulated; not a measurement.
{"step": "CH3CCH2N(CH3)CH3* → N(CH3)2* + CH3CCH2*", "face": "NiAl(100)", "about": "Part of a network of reactions for the thermal atomic layer deposition of NiAl on itself. The slab was cut from the crystal at rev-vdW-DF2's lattice (a = 2.881 Å), and is 8.6 Å thick, with its lowest 57% of atoms held and Al outermost. In rev-vdW-DF2 its surface energy is 26% above that of the lowest face that was tried, (110), at chemical potentials midway between those of the film's equilibria with its two neighbouring solids. In rev-vdW-DF2's tests of this slab with Cl, CO and an adatom, a finer k-mesh than the energies' moved an energy of adsorption by up to 0.02 eV (1.4%), a wider cell (where the site was the same) by 0.007 eV (0.4%), and more held layers by 0.03 eV (1.9%), where the percentages are of those energies' mean size.", "method": "Plane-wave PAW DFT in our DFT code. rev-vdW-DF2 made the structures and vibrations, from starts that learned potentials proposed, and r²SCAN+rVV10, optB88-vdW and RPBE are single points on those structures. optB88-vdW is close kin to rev-vdW-DF2, so their agreement shows little, and RPBE has no dispersion, so it binds large fragments too weakly. A star marks what is adsorbed. Each fragment is alone in its cell on a clean face, where a film that grows is crowded and rough. Energies are electronic, with no zero-point energy unless they say so. The slab is Al48Ni36, with its lowest 48 atoms held, in a cell of 1.00 nm² by 25 Å, with a dipole correction. Its k-mesh is 2×2 shifted for structures and 3×3 shifted for energies, which are extrapolated from a Gaussian smearing of 0.2 eV. Each energy had a search for lower electronic states. rev-vdW-DF2's also tested for a magnet, and the other methods have spin only where it found one. Wavenumbers are with the slab held still, so by the reduced mass the stretch of a bond to one of its atoms is too low, by up to about half where that atom is much the lighter. Reactants and products are each at their lowest found, and apart, from runs that aren't among those timed here. Atoms count as bonded within 1.22 times the sum of their covalent radii plus 0.1 Å, and hollows of different stacking aren't told apart.", "search": "The learned potential PET-MAD began 18 scans and 40 guesses with the bonds half made, and refined the lowest, which it also tried at 24 other places. Another learned potential climbed from 32 copies of the lowest tops. DFT tried 1 of the lowest paths, and a lower one may exist. Moves between sites and conformers are taken to be faster than the step. One calculator jumped between all these structures, which is the likely cause of any warning on its trajectory's energy.", "known_errors": ["Against 15 barriers of small molecules on Ru, Rh, Ir and NiAl, derived from measurements (three are those of functionals that match molecular beams, one of them RPBE), the mean absolute error was 0.41 eV (46% of the mean size) in rev-vdW-DF2, 0.50 (55%) in r²SCAN+rVV10, 0.35 (39%) in optB88-vdW and 0.16 (18%) in RPBE. On average rev-vdW-DF2 put the 7 from the gas 0.56 eV (77%) too low, the 5 splittings on the surface 0.29 eV (31%) too low and the 3 recombinations 0.28 eV (22%) too high. In rev-vdW-DF2, 29 differences between them of over 0.2 eV (0.87 on average) were 58% off, and 86% had the right sign. So rev-vdW-DF2 missed our pass mark (0.2 eV and 25%, with differences under 50% off and 85% right in sign). RPBE met it. Trends between faces are barely tested. No measured case had a halogen, a precursor or a large ligand, or was on Mo or a silicide.", "A random 162 steps were searched again on PET-MAD alone, about three times as hard and from another seed. In rev-vdW-DF2 its top was over 0.1 eV lower (about 14% of a typical barrier) in 24, and that much higher in 11. Only 10 of the lower ones were converged saddles that lead to the products, and those were at most 0.5 eV lower.", "As a test of the program alone, VASP made r²SCAN+rVV10 single points on the same structures for 1099 steps of smaller fragments without spin. Its barriers differed from our DFT code's by a mean 0.004 eV (0.6% of their mean size), and by at most 0.03."], "outcome": "The top is a saddle that was converged on DFT's forces, with a negative curvature along its mode. DFT relaxations from its two sides gave the structures before and after it. Those could stop at 0.05 eV/Å, so either may be a shelf and no true minimum.", "top_above_the_reactants_eV": {"rev-vdW-DF2": 0.77, "r²SCAN+rVV10": 0.82, "optB88-vdW": 0.68, "RPBE": 0.64, "range": "0.18 eV, 25% of their mean size (0.14 eV without RPBE)"}, "reaction_energy_eV": {"rev-vdW-DF2": -0.66, "r²SCAN+rVV10": -0.73, "optB88-vdW": -0.71, "RPBE": -0.83, "range": "0.17 eV, 23% of their mean size (0.07 eV without RPBE)", "signs": "agree"}, "rates": {"about": "By transition-state theory, at kT/h over the highest in free energy of the top and the two sides, with no tunnelling, diffusion or count of equivalent paths. Where two fragments meet, a constant is per site, and is to be multiplied by both coverages. The adsorbate's atoms vibrate harmonically on a rigid slab, with imaginary modes and those under 50 cm⁻¹ raised to that, which understates the entropy of what is loosely bound.", "°C": [200, 300, 400], "forward": {"rev-vdW-DF2_zero_point_change_to_the_top_eV": -0.16, "rev-vdW-DF2_prefactor_over_the_top_at_300_°C_per_s": "6.0e+14", "log10_rate_constant_per_s": {"rev-vdW-DF2": [8.1, 9.4, 10.4], "r²SCAN+rVV10": [7.6, 9.0, 10.0], "optB88-vdW": [9.1, 10.2, 11.0], "RPBE": [9.5, 10.6, 11.3], "range": [1.9, 1.6, 1.3], "range_without_RPBE": [1.5, 1.2, 1.0]}}, "backward": {"rev-vdW-DF2_zero_point_change_to_the_top_eV": 0.0, "rev-vdW-DF2_prefactor_over_the_top_at_300_°C_per_s": "7.7e+13", "log10_rate_constant_per_s": {"rev-vdW-DF2": [-1.4, 1.4, 3.3], "r²SCAN+rVV10": [-2.7, 0.2, 2.3], "optB88-vdW": [-1.0, 1.6, 3.5], "RPBE": [-1.8, 1.0, 3.0], "range": [1.7, 1.4, 1.2], "range_without_RPBE": [1.7, 1.4, 1.2]}}}, "in_rev-vdW-DF2": {"apart": {"CH3CCH2N(CH3)CH3*": "C to 2 Al; N to 1 Al", "CH3CCH2*": "C to 2 Al (×2)", "N(CH3)2*": "N to 2 Al"}, "along_the_path": {"before": {"eV_against_the_top_on_the_structures_mesh": -0.78, "parting_C6–N9_Å": 1.52, "bonded": "C to 2 Al; N to 1 Al"}, "top": {"eV_against_the_top_on_the_structures_mesh": 0.0, "parting_C6–N9_Å": 2.5, "bonded": "C to 2 Al; N to 1 Al"}, "after": {"eV_against_the_top_on_the_structures_mesh": -0.49, "parting_C6–N9_Å": 3.46, "bonded": "C to 1 Al (×2); N to 1 Al"}}, "at_the_top": {"bonds_to_the_slab_Å": {"C5–Al(s)": [2.15, 2.2], "N9–Al(s)": [1.9]}, "own_bonds_Å": {"C1–C5": 1.53, "C5–C6": 1.38, "N9–C10": 1.45, "N9–C14": 1.45}, "bader_charge_e": -1.73, "bader_charges_e": {"C1": 0.01, "C5": -0.91, "C6": -0.04, "N9": -1.29, "C10": 0.32, "C14": 0.33}, "work_function_eV": {"clean": 4.22, "with_it": 3.6}, "largest_move_of_a_slab_atom_Å": 0.21, "wavenumbers_cm-1": "159i 64 74 92 104 109 160 169 191 218 242 255 267 279 334 461 502 675 864 915 928 963 995 1038 1063 1101 1105 1141 1208 1312 1342 1380 1403 1408 1412 1420 1423 1428 1445 1465 2780 2814 2881 2888 2898 2927 2939 2955 2957 2970 3011", "structure_Å": "C1 0.00 0.00 2.78; H2 0.38 0.89 3.31; H3 -0.35 -0.72 3.54; H4 0.86 -0.46 2.27; C5 -1.11 0.37 1.81; C6 -2.30 0.75 2.40; H7 -3.24 0.87 1.85; H8 -2.44 0.73 3.49; N9 -2.74 3.19 2.10; C10 -3.96 3.39 2.87; H11 -4.81 2.86 2.40; H12 -3.85 2.99 3.90; H13 -4.24 4.46 2.96; C14 -1.60 3.74 2.81; H15 -0.65 3.35 2.39; H16 -1.54 4.85 2.75; H17 -1.63 3.48 3.88; Al(s) -0.39 1.42 0.08; Al(s) -1.81 -0.80 0.09; Al(s) -2.77 3.15 0.20"}}, "run_times": ["a search for a fragment's poses with the learned potential PET-MAD (101 atoms): 544 s on 16 vCPUs (AMD EPYC).", "a search for a step's saddles with the learned potential PET-MAD (101 atoms): 1,332 s on 16 vCPUs (AMD EPYC).", "rev-vdW-DF2 search for a saddle and its ends in our DFT code, with the learned potential PET-MAD choosing the steps (101 atoms): 378 s on 16 vCPUs (AMD EPYC).", "rev-vdW-DF2 relaxation of a slab in our DFT code (84 atoms): 53 s on 16 vCPUs (Intel Xeon).", "rev-vdW-DF2 single point on a slab in our DFT code, with a search for lower electronic states, 3 runs (84 to 101 atoms): 25 to 525 s each on 16 vCPUs (AMD EPYC, Intel Xeon).", "r²SCAN+rVV10 single point on a slab in our DFT code, with a search for lower electronic states, 2 runs (84 to 101 atoms): 131 to 214 s each on 16 vCPUs (AMD EPYC, Intel Xeon).", "optB88-vdW single point on a slab in our DFT code, with a search for lower electronic states, 2 runs (84 to 101 atoms): 37 to 70 s each on 16 vCPUs (AMD EPYC, Intel Xeon).", "RPBE single point on a slab in our DFT code, with a search for lower electronic states, 2 runs (84 to 101 atoms): 52 to 58 s each on 16 vCPUs (Intel Xeon).", "searches for saddles and their ends with a learned potential, and not DFT (101 atoms): 10 s on one shared H100.", "rev-vdW-DF2 force constants of an adsorbate by finite differences in our DFT code, 3 runs (101 atoms): 411 to 1,301 s each on 16 vCPUs (AMD EPYC, Intel Xeon)."]}